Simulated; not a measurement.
{"formula": "CaVSeO6", "space_group": "P-31c", "property": "electronic permittivity and Born charges", "method": {"name": "HSE06 perturbation theory, with the ions held, on the structure from r²SCAN, in its magnetic order and averaged over that order's domains", "program": "dft", "known_error": "In our tests of HSE06 on 15 magnetic insulators, beside four in which it gave no value or didn't finish, the electronic permittivity was typically 6% from the measured one, and no crystal's mean error was much over 10%, except in two compounds of Eu, whose values were 20 and 51% too high."}, "notes": ["The indices and the reflectance, at normal incidence, hold well below the gap and above the vibrations, and the polarisability is by Clausius and Mossotti's relation. A single permittivity is a mean over directions, and the single index and the reflectance follow from the mean electronic permittivity. The principal indices are listed lowest first, and the birefringence is their spread.", "Tensors have x along a and y in the plane of a and b, and a Born tensor is that of the atom at its site's listed position, with a row for each direction of the field.", "The structure's stability wasn't tested in HSE06.", "The remaining notes are on the crystal's structure and ground state.", "r²SCAN can choose the wrong magnetic order, or give one to a crystal that really has none."], "caution": "Some of these results are doubtful; see the notes after them.", "structure": {"cell": {"a": 4.958, "c": 9.994}, "sites": [["Ca", "2b", 0, 0, 0], ["V", "2c", "1/3", "2/3", 0.25], ["Se", "2d", "2/3", "1/3", 0.25], ["O", "12i", 0.0164, 0.3907, 0.6464]], "relaxed_in": "r²SCAN", "starting_structure": "a calculated one from the Alexandria database"}, "values": {"electronic_permittivity": 3.95, "refractive_index": 1.99, "principal_refractive_indices": [1.745, 2.099, 2.099], "birefringence": 0.354, "reflectance_below_the_gap": 0.109, "electronic_polarisability_Å3_per_formula_unit": 12.6, "electronic_permittivity_tensor": [[4.4, 0, 0], [0, 4.4, 0], [0, 0, 3.05]], "born_charges_e": [{"site": "Ca", "mean": 2.69, "tensor": [[2.44, 0.05, 0], [-0.05, 2.44, 0], [0, 0, 3.21]]}, {"site": "V", "mean": 4.28, "tensor": [[5.16, 0, 0], [0, 5.16, 0], [0, 0, 2.52]]}, {"site": "Se", "mean": 4.76, "tensor": [[5.84, 0, 0], [0, 5.84, 0], [0, 0, 2.59]]}, {"site": "O", "mean": -1.95, "tensor": [[-2.76, -0.51, 0.52], [-0.38, -1.72, -0.19], [0.33, -0.36, -1.39]]}]}, "ground_state": {"method": "r²SCAN", "program": "dft", "energy_above_hull_meV_per_atom": 140, "magnetic_order": "antiferromagnetic"}, "notes_on_the_results": {"notes": ["Where the gap without exact exchange is narrow or closed, as it is here, HSE06's electronic permittivity can be far off.", "The remaining notes are on the crystal's structure and ground state.", "In its magnetic order, a distortion strains the crystal by up to 0.2%, which is averaged out in the structure that is given.", "Without a U, the gap in r²SCAN of a compound with moments on an open d shell can be several times too narrow."]}, "run_times": {"this_property": ["HSE06 single point (36 atoms, 24 k-points, spin-polarised): 2.4 min on 16 vCPUs (Intel Xeon).", "HSE06 DFPT permittivity and Born charges with their ground state (36 atoms, 24 k-points, further k-points of its own for the field's response, spin-polarised): 39 min on 32 vCPUs (Intel Xeon).", "Together these used 21 vCPU-hours."]}}